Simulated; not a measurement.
{"film": "amorphous In–Zn oxide (In:Zn = 1:3)", "defect": "an oxygen vacancy", "method": "Plane-wave PAW DFT in VASP 6.6.1, with the potentials In_d, Ga_d_GW, Zn, O and H, at 450 eV, in a periodic amorphous cell of about 72 metal atoms, made self-consistent at the one k-point (¼, ¼, ¼). Each run begins with a rough one in PBEsol, which in a charged cell gives a BRMIX warning, as it starts from neutral atoms. Every run is a single point at a structure that r²SCAN relaxed in our DFT code, in a cell that a learned potential had quenched. A defect's structure is a minimum from a search about one site. It needn't be the lowest there, nor its charge the stable one. The cell has one defect for about 100 O, and a uniform background cancels any charge. Its O are matched to the perfect film's by the least movement, which also names any vacant site, and a distance from the defect is from the nearest of that site and its H. r²SCAN and LAK are meta-GGAs, and HSE06 is a screened hybrid. A quadrupole coupling, as NMR sees it, is C_Q = eQV_zz/h, where V_zz is the largest principal value in size of the electric field gradient at the nucleus, with the atoms at rest and no spin. η is that tensor's asymmetry, from 0 to 1, and near 1 the sign of C_Q means little. Q is 2.85783 for ²H, −25.58 for ¹⁷O, 772 for ¹¹⁵In, 107 for ⁷¹Ga and 122 for ⁶⁷Zn, in mb (Pyykkö, Mol. Phys. 116, 1328, 2018), the last good to 8%. The cores are frozen, so their polarisation is left out. The atoms described are any H, any hydroxyl's O, the nearest metal to any H on metal and, where electrons are trapped, the nearby metal or pair of metals whose spheres gain most s electrons in r²SCAN. Beside an H, those must also match the metals that hold the electrons in our DFT code. If that leaves no O or no metal, the most changed one is added, which is that within 4 Å whose 1s level the defect moves most, up or down. In, Ga and Zn count as bonded to O within 2.65, 2.35 and 2.5 Å, and to H within 2.45, 2.2 and 2.25, and H to O within 1.3.", "film's_making": "The film is modelled by 7 cubic, periodic and stoichiometric cells of 153 atoms, with no surface and no hydrogen of their own. A learned potential cooled each from a melt, at 30 K/ps from 1,900 to 700 K, at no pressure. Most compositions were cooled more slowly, but those like this one then tend to crystallise. 3 more of this film's cells were dropped for beginning to crystallise. r²SCAN relaxed the cells to zero pressure, though a cube keeps a shear stress of about 1 GPa, and aged them: it put a vacancy (neutral, and +2) or a proton at each O, or a hydride beside each metal atom, relaxed, undid that and relaxed again, and kept any form that was over 0.04 eV lower with no O–O or metal–metal bond. A wider search can still find lower ones. A sputtered or ALD film isn't made so, and its structure may differ.", "known_errors": "Against PySCF's r²SCAN with all electrons in 11 small molecules, the gradients at In, Ga and Zn were on average 10 to 12% too small with the usual potentials, and 2 to 4% with semicore ones, which free the next s and p shells. With either they were about 4% too small at O, and 3% too large at H. In four cells of amorphous InGaZnO₄, semicore potentials raised In's by 10%, Ga's by 9% and Zn's by 4%. No value here is corrected for that. In five defects' cells with the usual potentials, a cutoff of 600 eV or four k-points moved an element's in r²SCAN by under 1% on average. No larger cell was tried, and no second code has repeated a film.", "lab_check": "Against seven measured couplings of Zn, Ga and O in crystalline oxides and hydroxides, r²SCAN's median miss was 20%, which misses our bar of 15%, LAK's 20% and HSE06's 18%. r²SCAN's were 20 to 26% too small at three Ga, 43% at the one Zn, and up to 17% too large at three O. With semicore potentials, which we tried afterwards, its median miss was 18%. We found none at In or H, or in a film.", "series": "Quadrupole couplings: oxygen vacancies in amorphous In–Zn oxide (In:Zn = 1:3)", "cell": {"name": "cell 3, site 128", "atoms_with_no_defect": "In18 Zn54 O81", "side_Å": 12.39, "film's_density_g/cm³": 6.03}, "charge": "+2", "metals_about_the_vacant_site_in_the_perfect_film": "InZn3", "atoms_within_4_Å_of_the_defect_or_described_below,_by_their_numbers_in_this_cell,_xyz_in_Å": "the vacant site: 0.00 0.00 0.00; Zn 69: -0.01 -1.87 0.21; O 95: -1.76 -0.91 0.59; O 81: 1.81 -1.46 1.07; In 5: 1.60 0.36 2.04; Zn 59: 1.41 1.56 -1.65; Zn 31: -2.58 0.70 -0.39; O 91: -1.87 2.19 0.59; Zn 28: -1.69 -0.31 2.52; O 99: 2.70 0.00 -1.42; O 140: -0.22 0.90 2.91; O 146: 0.83 -2.61 -1.43; O 124: 2.37 1.88 1.00; O 145: -0.05 1.43 -3.07; Zn 21: 2.01 -1.47 -2.54; O 121: 0.76 3.31 -1.28; Zn 71: 3.59 -0.96 0.08; O 125: -2.98 0.43 -2.22; Zn 37: -0.80 3.67 -0.11; O 76: -0.05 -3.50 1.38; Zn 41: -1.15 2.72 2.62", "nuclei": [{"nucleus": "¹⁷O of atom 95", "is": "the most changed O within 4 Å", "neighbours_(and_how_many_O_each_metal_has)": "Zn at 2.02 Å (4 O), Zn at 2.04 Å (4 O), Zn at 2.05 Å (4 O), In at 2.20 Å (5 O)", "from_the_defect_Å": 2.07, "in_the_perfect_film": "Zn at 1.87 Å (4 O), Zn at 1.96 Å (4 O), In at 2.03 Å (5 O)", "moved_from_there_Å": 1.43, "in_the_perfect_film_in_r²SCAN": {"C_Q_MHz": 3.57, "η": 0.72}, "C_Q_MHz": {"r²SCAN": -2.91, "LAK": -2.9, "HSE06": -2.98}, "η": {"r²SCAN": 0.43, "LAK": 0.41, "HSE06": 0.44}}, {"nucleus": "⁶⁷Zn of atom 31", "is": "the most changed metal within 4 Å", "neighbours": "O at 1.89, 1.92, 2.05 and 2.32 Å; nearest metal Zn at 2.83 Å", "from_the_defect_Å": 2.7, "in_the_perfect_film": "O at 1.93, 1.95, 1.96 and 2.06 Å; nearest metal Zn at 3.07 Å", "moved_from_there_Å": 0.64, "in_the_perfect_film_in_r²SCAN": {"C_Q_MHz": -13.7, "η": 0.56}, "C_Q_MHz": {"r²SCAN": -29.4, "LAK": -29.7, "HSE06": -31.0}, "η": {"r²SCAN": 0.98, "LAK": 1.0, "HSE06": 0.93}}], "other_atoms_within_4_Å": {"columns": "the atom (and its neighbours), its distance from the defect in Å, C_Q in MHz in the perfect film in r²SCAN, the same here in r²SCAN, LAK and HSE06, and η here in r²SCAN", "rows": ["Zn 69 (4 O) 1.88 22.1 -12.0 12.2 -12.6 0.99", "O 81 (In2Zn2) 2.56 2.49 -2.45 -2.38 -2.62 0.99", "In 5 (4 O, was 5 O) 2.62 112 250 247 265 0.78", "Zn 59 (4 O, was 5 O) 2.67 -20.1 29.6 30.3 30.3 0.83", "O 91 (Zn4) 2.94 1.79 -2.16 -1.97 -2.22 0.32", "Zn 28 (4 O) 3.05 -27.1 36.2 37.0 36.6 0.33", "O 99 (InZn3) 3.05 -1.12 -2.14 -2.13 -2.10 0.57", "O 140 (In2Zn2) 3.05 -1.60 -2.03 -1.86 -2.21 0.62", "O 146 (Zn4) 3.09 1.26 1.54 1.55 1.55 0.64", "O 124 (InZn2, was InZn3) 3.18 -3.49 -4.76 -4.44 -5.06 0.49", "O 145 (Zn4) 3.39 -2.22 -2.38 -2.26 -2.49 0.56", "Zn 21 (4 O) 3.56 13.8 13.8 14.1 14.0 0.71", "O 121 (Zn4) 3.63 -1.84 -2.33 -2.23 -2.38 0.49", "Zn 71 (4 O) 3.72 18.6 -18.5 -18.9 -19.3 0.96", "O 125 (Zn3) 3.74 3.77 3.87 3.58 4.02 0.44", "Zn 37 (5 O) 3.76 -10.8 13.8 14.1 14.2 0.78", "O 76 (In2Zn2) 3.77 2.25 2.25 2.07 2.38 0.85", "Zn 41 (5 O) 3.95 19.1 18.1 18.7 18.7 0.96"]}, "run_times": ["r²SCAN ground state, with core levels and field gradients, in VASP, 2 runs (152 to 153 atoms): 362 to 402 s each on 16 vCPUs (AMD EPYC, Intel Xeon).", "LAK ground state, with core levels and field gradients, in VASP (152 atoms): 650 s on 16 vCPUs (AMD EPYC).", "HSE06 ground state, with core levels and field gradients, in VASP (152 atoms): 2,260 s on 16 vCPUs (AMD EPYC)."]}